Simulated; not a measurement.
{"formula": "Mg8Ag", "space_group": "I4/mmm", "property": "electric field gradients and quadrupole couplings", "method": {"name": "r²SCAN", "program": "dft", "known_error": "In our tests on 74 crystals, 83 quadrupole couplings of various elements lay typically 10% from the measured ones, and within 25% four times in five, though small ones can be far off."}, "notes": ["The gradients are for atoms at rest. Vzz is the tensor's principal value of largest size. A coupling is the size of eQVzz/h, for the isotope's tabulated quadrupole moment Q (Stone, IAEA, INDC(NDS)-0833, 2021). A site's number counts its element's sites in the structure's order."], "caution": "Some of these results are doubtful; see the notes after them.", "structure": {"cell": {"a": 9.778, "c": 4.022}, "sites": [["Mg", "8h", 0.3403, 0.3403, 0], ["Mg", "8i", 0.3312, 0, 0], ["Ag", "2a", 0, 0, 0]], "relaxed_in": "r²SCAN", "starting_structure": "a calculated one from the Alexandria database"}, "values": {"sites": {"Mg1": {"Vzz_1e21_V_per_m2": 0.28, "asymmetry": 0.73, "Vzz_axis": "along c", "isotope": "25Mg", "quadrupole_coupling_size_MHz": 1.35, "highest_NQR_line_MHz": 0.374}, "Mg2": {"Vzz_1e21_V_per_m2": 0.16, "asymmetry": 0.02, "Vzz_axis": "along c", "isotope": "25Mg", "quadrupole_coupling_size_MHz": 0.774, "highest_NQR_line_MHz": 0.232}, "Ag": {"Vzz_1e21_V_per_m2": 2.27, "asymmetry": 0.0}}}, "ground_state": {"method": "r²SCAN", "program": "dft", "energy_above_hull_meV_per_atom": 45, "magnetic_order": "none"}, "notes_on_the_results": {"notes": ["At Mg2, a coarser mesh of k-points changes the gradient by 7%.", "At Ag, a coarser mesh of k-points may change the gradient by up to a quarter, or by 0.04 × 10²¹ V/m² where it is small.", "The remaining notes are on the crystal's structure and ground state.", "The crystal's relaxation moved far from the starting structure."]}, "run_times": {"this_property": ["r²SCAN single point with electric field gradients (9 atoms, 2,187 k-points): 18 s on 16 vCPUs (Intel Xeon).", "r²SCAN single point with electric field gradients (9 atoms, 1,029 k-points): 24 s on 4 vCPUs (Intel Xeon).", "Together these used 6.4 vCPU-minutes."]}}